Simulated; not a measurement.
{"formula": "In2Ge2O7", "space_group": "Fd-3m", "property": "elastic stiffness", "method": {"name": "r²SCAN, from the stresses under strains of about 1% with the atoms relaxed, at 0 K", "program": "dft", "known_error": "In our tests of r²SCAN on semiconductors and insulators without moments, the bulk modulus was typically 6% from the measured one (167 crystals), and the shear modulus 4%, mostly too high (57)."}, "notes": ["The constants are the independent ones, in Voigt's notation.", "The first three moduli are a polycrystal's, as Hill's means of Reuss's and Voigt's bounds, and they give the sound speeds and the Debye temperature. The hydrostatic bulk modulus is a single crystal's, in the limit of zero pressure. The minimum conductivity is Cahill's estimate of what vibrations alone would carry in the same solid fully disordered, at high temperature, and isn't the crystal's.", "An elastically stable crystal can still have unstable vibrations.", "The remaining notes are on the crystal's structure and ground state.", "The gap of an oxide of Zn, Cd, In or tetravalent Sn in r²SCAN is often half the real one."], "values": {"bulk_modulus_GPa": 229, "shear_modulus_GPa": 97.8, "young_modulus_GPa": 257, "poisson_ratio": 0.31, "elastically_stable": true, "elastic_constants_GPa": {"C11": 419, "C12": 134, "C44": 75.6}, "density_g_per_cm3": 7.0, "hydrostatic_bulk_modulus_GPa": 229, "bulk_modulus_bounds_GPa": [229, 229], "shear_modulus_bounds_GPa": [93.1, 102], "universal_anisotropy_index": 0.5, "bulk_over_shear_modulus": 2.34, "young_moduli_along_x_y_z_GPa": [354, 354, 354], "linear_compressibilities_along_x_y_z_per_TPa": [1.46, 1.46, 1.46], "longitudinal_sound_speed_km_per_s": 7.16, "transverse_sound_speed_km_per_s": 3.74, "mean_sound_speed_km_per_s": 4.18, "debye_temperature_K": 568, "minimum_lattice_thermal_conductivity_W_per_m_K": 1.7}, "structure": {"origin_choice": 2, "cell": {"a": 9.738}, "sites": [["In", "16c", 0, 0, 0], ["Ge", "16d", 0.5, 0.5, 0.5], ["O", "8a", 0.125, 0.125, 0.125], ["O", "48f", 0.4214, 0.125, 0.125]], "relaxed_in": "r²SCAN", "starting_structure": "a calculated one from the Materials Project"}, "ground_state": {"method": "r²SCAN", "program": "dft", "energy_above_hull_meV_per_atom": 0, "magnetic_order": "none"}, "run_times": {"this_property": ["r²SCAN relaxation in a fixed cell for the elastic constants, 3 runs (22 atoms, 5×5×5 k-mesh): from 11 s (2 steps) to 53 s (5 steps) on 16 vCPUs (AMD EPYC), summing to 85 s."]}}